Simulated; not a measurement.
{"formula": "W2C", "space_group": "P-31m", "property": "phonon-limited electrical resistivity", "method": {"name": "Harmonic phonons and their coupling to the electrons by linear response in r²SCAN, without spin–orbit coupling, and then the Boltzmann equation, whose result our own script scales to the converged plasma energy", "program": "dft", "known_error": "In our tests it gave 0.35 to 1.6 times the measured resistivities of 37 compounds, and typically 0.85 times."}, "notes": ["The mesh of phonons stands for a supercell 11 Å wide. The electrons' smearing of 0.4 eV, with which the phonons were calculated, can hide a weak charge-density wave. For the sums over the Fermi surface, the phonons and their coupling were interpolated onto a much denser mesh.", "The resistivity that is given without an axis is the inverse of the conductivity's mean over directions, the mean free path is a mean too, and the plasma energy a root mean square.", "Spin–orbit coupling is left out, which may matter with W.", "In our tests on 20 superconductors, λ in r²SCAN was typically 1.5 times the value inferred from experiment."], "caution": "Some of these results are doubtful; see the notes after them.", "structure": {"cell": {"a": 5.226, "c": 4.744}, "sites": [["W", "6k", 0.3321, 0, 0.2476], ["C", "1a", 0, 0, 0], ["C", "2d", "1/3", "2/3", 0.5]], "relaxed_in": "r²SCAN", "starting_structure": "a calculated one from the Open Quantum Materials Database"}, "values": {"resistivity_300K_microohm_cm": 46, "resistivity_by_axis_300K_microohm_cm": {"a": 47, "c": 45}, "resistivity_rise_300K_percent_per_K": 0.38, "resistivity_77K_microohm_cm": 8.0, "resistivity_of_8nm_wire_along_best_of_three_axes_300K_microohm_cm": 56, "current_weighted_mean_free_path_300K_nm": 2.4, "drude_lifetime_300K_fs": 4.1, "electronic_thermal_conductivity_by_wiedemann_franz_300K_W_per_m_K": 16, "plasma_energy_eV": 5.1, "plasma_energy_by_axis_eV": {"a": 5.0, "c": 5.1}, "root_mean_square_fermi_speed_1e6_m_per_s": 0.48, "states_of_both_spins_at_fermi_level_per_eV_per_atom": 0.54, "electron_phonon_coupling_lambda": 1.11, "transport_electron_phonon_coupling": 1.09, "phonon_energy_below_which_half_of_the_transport_coupling_lies_meV": 14, "phonon_energy_below_which_half_of_the_resistivity_at_77K_lies_meV": 12}, "measured": ["Measured on W2C (α): resistivity 80 μΩ cm (298 K).", "Measured on W2C (β): resistivity 81 μΩ cm (293 K).", "Measured on W2C (phase not stated): resistivity 80 μΩ cm.", "Measured on W2C (Fe2N type, P63/mmc): resistivity 81 μΩ cm."], "ground_state": {"method": "r²SCAN", "program": "dft", "energy_above_hull_meV_per_atom": 127, "magnetic_order": "none"}, "notes_on_the_results": {"notes": ["In μΩ cm, the resistivity is 1207 times the transport coupling, λ_tr, over the square of the plasma energy in eV, times 0.92 for how fully 300 K excites the phonons, and times 0.99 for the rest: the current favours the states that scatter least, and the bands change within kT of the Fermi level. The rise with temperature and the value at 77 K are by Ziman's formula, which at 77 K lay 10 to 80% above the full Boltzmann equation in our tests.", "The mean free path is so short that a real crystal's resistivity would begin to saturate, below the value given. The wire is a square one along c, the best of three directions at right angles, whose walls scatter every electron diffusely. Wires in other directions may differ: in our two tests on cubic metals, they gave up to 7% more in NiAl, and about twice as much in ReO₃.", "The mean free path isn't scaled to the converged plasma energy, and its convergence with the mesh for the Fermi surface wasn't checked. With an eighth of the points on the mesh for the Fermi surface, the resistivity comes out within 1%, and the wire's differs by 6%. The full mesh's density of states is within 3% of the converged one. The phonons' own mesh wasn't refined. At q = (0, 0, 0.5) and q = (0.5, 0, 0.5) in the reciprocal axes of the cell that is given, where a distortion would double the primitive cell, the phonons are merely interpolated, so an instability there could be missed.", "The remaining notes are on the crystal's structure and ground state.", "Another structure of this formula, one from the Materials Project in space group Pbcn, lies 16 meV per atom below the crystal."]}, "run_times": {"this_property": ["r²SCAN single point, 2 runs (9 atoms): 6 s (96 k-points) and 10 s (1,100 k-points) on 4 vCPUs (AMD EPYC).", "r²SCAN relaxation (9 atoms, 392 k-points, 4 steps): 6 s on 16 vCPUs (AMD EPYC).", "r²SCAN DFPT electron–phonon coupling with its ground state, Boltzmann resistivity and Eliashberg equations (9 atoms, 324 k-points, 12-point q-mesh, 6,144-point fine k- and q-mesh): 42 min on 60 vCPUs (Intel Xeon).", "Together these used 42 vCPU-hours."]}}